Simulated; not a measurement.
{"formula": "HfTi2Ni3PdAs4", "space_group": "Pm", "property": "Bader charges", "method": {"name": "r²SCAN, with Bader's analysis of the density", "program": "our DFT code", "known_error": "In our tests on over 100 crystals, our DFT code's and VASP's mean charges of an element differed by 0.01 e in the median, and by about 0.3 e at most, in perchlorates, where our DFT code's match a calculation with all the electrons."}, "notes": ["Sites are numbered by element in the order of the structure's list, and are given only where an element's atoms differ by 0.05 e or more.", "A Bader charge is not an oxidation state: in a salt it's usually smaller, and in an alloy it also counts how the atoms share the space.", "Our own script averages the atoms' charges, and gives any maximum of the density on a bond between two like atoms of a non-metal or metalloid to those atoms.", "Electrons between the atoms, as in an electride, count as an atom's unless the density has a maximum there.", "The values leave out spin–orbit coupling."], "structure": {"cell": {"a": 6.291, "b": 3.716, "c": 7.29, "beta": 91.3}, "sites": [["Hf", "1a", 0, 0, 0], ["Ti", "1a", 0.4968, 0, 0.8665], ["Ti", "1b", 0.0711, 0.5, 0.3671], ["Ni", "1a", 0.3904, 0, 0.246], ["Ni", "1b", 0.1794, 0.5, 0.7449], ["Ni", "1b", 0.677, 0.5, 0.1258], ["Pd", "1a", 0.9098, 0, 0.6186], ["As", "1a", 0.3107, 0, 0.5581], ["As", "1a", 0.7671, 0, 0.3052], ["As", "1b", 0.3014, 0.5, 0.0623], ["As", "1b", 0.7648, 0.5, 0.8078]], "relaxed_in": "r²SCAN", "starting_structure": "a calculated one from the Open Quantum Materials Database"}, "values": {"mean_charges_e": {"Hf": 1.63, "Ti": 1.45, "Ni": -0.16, "Pd": -0.47, "As": -0.9}, "charges_of_unlike_sites_e": {"Ni1": -0.1, "Ni2": -0.18, "Ni3": -0.18, "As1": -0.67, "As2": -0.79, "As3": -1.2, "As4": -0.92}, "mean_basin_volumes_Å3": {"Hf": 13.2, "Ti": 10.4, "Ni": 12.9, "Pd": 17.4, "As": 20.1}}, "ground_state": {"method": "r²SCAN", "program": "our DFT code", "energy_above_hull_meV_per_atom": 37, "magnetic_order": "none"}, "run_times": {"this_property": ["Our DFT code, r²SCAN single point with Bader charges (11 atoms, 512 k-points): 51 s on 16 vCPUs (Intel Xeon)."]}}